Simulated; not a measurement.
{"material": "amorphous Al₅₃Ba₄₇ oxide", "nominal_atomic_percent": {"Al": 23.4, "Ba": 20.75, "O": 55.85}, "how_its_cells_were_made": "The learned potential PET-MAD-S 1.6 cooled 6 melts of about 102 atoms (starting temperature 3800 to 4300 K) at 84 to 94 K/ps, with its pressure corrected to DFT's, to 45% of their starting temperature, and then to 300 K in a few ps. VASP, in r²SCAN+rVV10 without spin, then relaxed each glass's atoms and volume at 0 K. Springs kept the hot anions from pairing. So fast a quench leaves more disorder than a real glass has, and the composition may really crystallise or unmix.", "cell": "Number 6 of 6. One cell's values scatter about the glass's.", "atoms_in_the_cell": {"Al": 24, "Ba": 21, "O": 57}, "structure": {"method": "A learned potential's quench, last relaxed in r²SCAN+rVV10 by our DFT code.", "cubic_cell_side_angstrom": 11.911, "positions_angstrom": {"Al": [[2.09, 2.67, 3.82], [3.44, 4.6, 9.35], [7.7, 1.66, 5.49], [8.99, 2.0, 11.09], [8.37, 8.78, 7.52], [1.17, 0.23, 0.92], [6.5, 9.72, 1.33], [10.73, 1.87, 1.75], [0.41, 9.46, 5.58], [8.99, 5.15, 11.11], [1.3, 5.86, 7.89], [6.05, 0.54, 11.34], [10.14, 6.2, 8.55], [1.2, 9.8, 10.76], [4.13, 1.06, 1.94], [5.27, 7.09, 1.89], [11.84, 0.04, 3.6], [11.3, 8.56, 8.53], [2.08, 3.06, 7.1], [5.84, 11.09, 4.27], [8.37, 7.61, 1.58], [10.62, 7.15, 3.67], [8.63, 6.16, 5.84], [11.9, 4.58, 2.17]], "Ba": [[9.17, 10.14, 4.63], [10.9, 3.51, 5.28], [6.52, 11.45, 7.83], [7.56, 1.01, 2.28], [5.19, 3.79, 5.69], [3.36, 8.88, 7.42], [10.87, 0.22, 7.71], [5.93, 3.92, 11.15], [2.9, 0.77, 9.98], [11.57, 7.03, 0.08], [0.28, 3.38, 10.32], [3.01, 4.2, 1.04], [10.21, 10.51, 0.41], [2.88, 9.67, 2.41], [2.77, 0.1, 5.65], [8.08, 4.65, 2.77], [6.78, 7.55, 10.24], [3.43, 7.49, 10.98], [1.92, 6.57, 4.43], [5.98, 7.85, 5.02], [8.18, 3.29, 8.25]], "O": [[8.5, 7.93, 5.98], [5.13, 8.65, 0.97], [11.53, 8.13, 4.77], [5.16, 0.0, 9.96], [8.75, 3.59, 11.85], [11.77, 6.86, 8.22], [2.9, 0.18, 1.05], [3.48, 2.45, 2.79], [10.0, 2.0, 9.66], [10.42, 5.39, 10.09], [10.54, 3.49, 2.44], [7.04, 5.56, 5.5], [9.63, 1.12, 0.56], [3.27, 3.35, 10.6], [0.76, 11.44, 11.26], [1.57, 1.47, 7.67], [1.94, 5.57, 9.51], [1.26, 4.11, 3.31], [0.49, 11.07, 2.17], [11.71, 6.26, 2.65], [2.11, 9.46, 5.16], [11.53, 9.18, 10.15], [0.77, 4.28, 7.23], [9.46, 5.35, 7.19], [7.76, 5.35, 9.92], [7.36, 1.52, 10.67], [8.94, 6.34, 0.5], [6.96, 7.06, 2.49], [4.12, 7.2, 3.21], [2.52, 9.66, 9.64], [0.58, 4.76, 0.54], [2.67, 2.89, 5.44], [9.69, 5.85, 4.45], [6.64, 9.97, 3.11], [0.12, 9.55, 7.31], [0.42, 1.8, 1.01], [7.37, 2.74, 4.14], [9.29, 1.81, 6.25], [8.93, 10.41, 7.31], [5.0, 5.81, 0.77], [6.63, 11.24, 0.53], [1.54, 8.77, 0.26], [7.94, 8.96, 0.59], [11.62, 11.0, 5.05], [6.71, 8.74, 8.05], [2.41, 6.7, 6.85], [1.06, 1.28, 4.03], [4.75, 5.72, 9.67], [10.31, 0.72, 3.06], [9.54, 7.93, 8.62], [3.52, 3.72, 7.84], [6.53, 1.98, 6.78], [4.7, 0.03, 3.25], [9.67, 8.19, 2.6], [7.29, 0.06, 4.81], [5.3, 1.63, 0.71], [5.05, 10.43, 5.68]]}}, "density": {"method": "The volume that VASP's r²SCAN+rVV10 gave after the learned potential's quench.", "known_error": "It was 4% from the measured density (root mean square) in 45 oxide glasses and dense films.", "g_per_cm3": 4.37}, "thermal_conductivity": {"method": "Calculated by the harmonic theory of Allen and Feldman, in r²SCAN+rVV10 without spin, by our plane-wave PAW DFT code. That relaxed the cell's atoms again at its volume, to 0.003 eV/Å, and found its force constants by perturbation theory, at 500 eV and Γ. They were interpolated to 4×4×4 wavevectors, with the long-ranged forces of the Born charges. A mode's diffusivity sums its couplings to the others by the heat flux, and we gave that sum's delta function a Gaussian's standard deviation of 1 meV, which is four spacings of the lower half of the modes. The modes have Bose–Einstein statistics, and the structure is frozen at every temperature. Anharmonicity, the long free paths of sound waves, any electrons' heat and a film's interfaces are left out.", "known_error": "It usually reads low, and it failed its check on films. For about 55 bulk oxide glasses at room temperature, it gave a median 0.8 of the measured value, and 0.65 to 1.1 for eight in ten. About a quarter of those were measured as diffusivities, which we multiplied by our own heat capacities. For 19 oxide and nitride films the median was 0.8 too, but that range was 0.5 to 1.6, and it predicted the changes between one laboratory's films no better than assuming none. In–Zn and In–Ga–Zn oxides read 0.45 to 0.75, and no oxide of Hf or Zr could be checked. Other temperatures are nearly unchecked, and the cold values can be much lower still, as Si₃N₄'s was at 100 K.", "at_300_k_w_per_m_k": 0.591, "along_x_y_and_z_at_300_k_w_per_m_k": [0.534, 0.638, 0.602], "by_temperature_w_per_m_k": {"100 K": 0.328, "150 K": 0.434, "200 K": 0.506, "250 K": 0.556, "300 K": 0.591, "400 K": 0.636, "500 K": 0.661, "600 K": 0.676}}, "dielectric_response": {"method": "Perturbation theory in r²SCAN+rVV10 by our DFT code, on a shifted 2×2×2 mesh, with the ions' part from the harmonic modes at Γ. One soft mode can dominate that part in a cell.", "known_error": "These weren't themselves checked against measurements. In 356 oxide cells both constants were a median 2% above those of a method in VASP, whose static constant erred by about 25% against measured oxides. That one was 1.6 to 1.8 times too high for five of nine films with much La or Zr, and only 0.4 to 0.6 of the four highest measured constants, those of Nb₂O₅, SrTa₂O₆, LaLuO₃ and a bismuth borate.", "electronic_dielectric_constant": 3.04, "static_dielectric_constant": 12.0, "mean_born_charges_e": {"Al": 2.47, "Ba": 2.61, "O": -2.0}}, "run_times": ["r²SCAN+rVV10 relaxation, perturbation theory with a field and Allen–Feldman sums in our DFT code (102 atoms): 483 s on 16 vCPUs (AMD EPYC)."]}